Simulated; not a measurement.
{"formula": "Ni3IrTe8", "space_group": "C2/m", "property": "relaxed structure and formation energy", "method": {"name": "r²SCAN+rVV10", "program": "dft", "known_error": "On layered crystals in our tests, it missed measured formation enthalpies by 0.08 eV per atom and volumes by 1.9% on average. Its competing phases and elements may have used any of our builds. Put on one zero, their energies agreed within 0.13 meV per atom in nine of ten, but about one magnetic run in fifty ended in another state."}, "notes": ["A learned potential took the relaxation's first steps, and DFT finished it. No distortion of lower symmetry was looked for, except any that an order of spins or orbitals brings, so the crystal may be unstable against one.", "The values with spin–orbit coupling rest on a further run, with no atom moved. All the others leave it out.", "The hull is built from a list of measured and predicted phases of these elements, in the same method. Most of those were relaxed by a learned potential and then loosely by DFT, which in a few left the potential's cell as it was.", "In our tests the cohesive energies of 22 transition metals missed by 0.4 eV per atom on average, and a compound carries its elements' errors in proportion.", "The states at the Fermi level are averaged over about 0.1 eV.", "A label such as Ni1 counts that element's sites, in the structure's order.", "The formation energy is relative to ferromagnetic fcc Ni, fcc Ir and trigonal Te.", "Our list of phases has no other structure of this formula, so none was compared."], "structure": {"cell": {"a": 10.622, "b": 7.783, "c": 8.548, "beta": 127.95}, "sites": [["Ni", "2a", 0, 0, 0], ["Ni", "4f", 0.25, 0.25, 0.5], ["Ir", "2b", 0, 0.5, 0], ["Te", "4i", 0.0487, 0, 0.3346], ["Te", "4i", 0.4499, 0, 0.6584], ["Te", "8j", 0.2084, 0.246, 0.1655]], "relaxed_in": "r²SCAN+rVV10", "before_relaxation": {"source": "a calculated one from the Alexandria database", "space_group": "C2/m", "cell": {"a": 10.681, "b": 7.857, "c": 8.643, "beta": 127.92}, "sites": [["Ni", "2a", 0, 0, 0], ["Ni", "4f", 0.25, 0.25, 0.5], ["Ir", "2b", 0, 0.5, 0], ["Te", "4i", 0.0474, 0, 0.3327], ["Te", "4i", 0.4506, 0, 0.6596], ["Te", "8j", 0.2086, 0.2462, 0.1668]]}}, "values": {"formation_energy_eV_per_atom": -0.264, "energy_above_hull_meV_per_atom": 5, "cohesive_energy_eV_per_atom": 3.79, "band_gap_eV": 0.0, "states_at_fermi_level_per_eV_per_atom": 0.41, "unenhanced_sommerfeld_coefficient_mJ_per_K2_per_mol_of_atoms": 0.97, "density_g_per_cm3": 8.28, "volume_Å3_per_atom": 23.22, "magnetic_order": "none", "formation_energy_with_spin_orbit_eV_per_atom": -0.26, "band_gap_with_spin_orbit_eV": 0.0, "states_at_fermi_level_with_spin_orbit_per_eV_per_atom": 0.44, "dimensions_of_bonding": 2, "is_polar": false, "nearest_neighbours_Å": {"Ni–Te": 2.57, "Ir–Te": 2.63}, "neighbours": {"Ni1": "6 Te (2 at 2.57 and 4 at 2.59 Å) [NiTe₆ octahedron, angles 83 to 97°]", "Ni2": "6 Te (2 at 2.57, 2 at 2.58 and 2 at 2.61 Å) [NiTe₆ octahedron, angles 82 to 98°]", "Ir": "6 Te (2 at 2.63 and 4 at 2.64 Å) [IrTe₆ octahedron, angles 83 to 97°]", "Te1": "3 Ni (1 at 2.57 and 2 at 2.58 Å)", "Te2": "2 Ni at 2.57 Å and 1 Ir at 2.63 Å", "Te3": "2 Ni at 2.59 and 2.61 Å and 1 Ir at 2.64 Å"}, "shortest_distances_of_other_pairs_Å": {"Ni–Ni": 3.89, "Ni–Ir": 3.89}, "lowest_mixture_of_other_formulas": [{"formula": "NiTe2", "space_group": "P-3m1", "share_of_atoms": 0.75, "formation_energy_eV_per_atom": -0.245, "structure_is_from": "the Materials Project"}, {"formula": "IrTe2", "space_group": "C2/m", "share_of_atoms": 0.25, "formation_energy_eV_per_atom": -0.341, "structure_is_from": "the Materials Project"}], "energy_above_that_mixture_meV_per_atom": 5}, "notes_on_the_results": {"notes": ["Through its 6 Te, each Ni shares edges with 4 Ni and 2 Ir. Through its 6 Te, Ir shares edges with 6 Ni.", "The strongest bonds, judged by their lengths, form layers, and the shortest contact between those is Te–Te at 3.45 Å.", "The relaxed crystal is itself among the listed phases, one from Alexandria.", "No lower state came from starting with parallel or opposed spins. The first, coarse run had moments, which died in the relaxation."]}, "run_times": {"relaxation_and_ground_state": ["The learned potential PET-OMat, first guess at the structure, which DFT may not use (12 atoms): 12 s on 4 vCPUs (AMD EPYC).", "r²SCAN+rVV10 single point (12 atoms, 36 k-points, spin-polarised): 22 s on 4 vCPUs (AMD EPYC).", "r²SCAN+rVV10 single point, 9 runs (light settings): from 7 s (12 atoms, 128 k-points) to 45 s (24 atoms, 64 k-points, spin-polarised) on 16 vCPUs (AMD EPYC), summing to 3.1 min.", "r²SCAN+rVV10 relaxation, 3 runs (12 atoms): from 24 s (336 k-points, 4 steps) to 43 s (150 k-points, spin-polarised, 6 steps) on 16 vCPUs (AMD EPYC), summing to 1.8 min.", "r²SCAN+rVV10 single point with band energies (12 atoms, 175 k-points, bands at 227 k-points): 27 s on 16 vCPUs (AMD EPYC).", "r²SCAN+rVV10 single point with density of states (12 atoms, 75 k-points, 600-point k-mesh for the density of states): 19 s on 16 vCPUs (AMD EPYC).", "r²SCAN+rVV10+SOC single point with density of states (12 atoms, 75 k-points, 600-point k-mesh for the density of states): 49 s on 16 vCPUs (AMD EPYC).", "Together these used 1.7 vCPU-hours."]}}